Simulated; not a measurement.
{"formula": "PdPtZn2", "space_group": "P4/mmm", "property": "plasma frequency and Fermi velocity", "method": {"name": "r²SCAN", "program": "The DFT code and BoltzTraP2 26.3.1", "known_error": "In our tests on 28 metals, its plasma frequencies missed the measured ones by 13% in the median and were mostly too high, most of all in the magnets Fe and FeSn, at 1.7 and 2.6 times the measured."}, "notes": ["BoltzTraP2 interpolated the bands from 2106 irreducible k-points. The sums over the Fermi surface are at 300 K, without spin–orbit coupling. The plasma frequency is Drude's, unscreened. All electrons are taken to have one mean free path λ, which isn't calculated. Correlations that make electrons heavier are left out."], "caution": "The crystal's structure or ground state is in some doubt; see the notes after the results.", "structure": {"cell": {"a": 4.059, "c": 3.406}, "sites": [["Pd", "1a", 0, 0, 0], ["Pt", "1c", 0.5, 0.5, 0], ["Zn", "2e", 0, 0.5, 0.5]], "relaxed_in": "r²SCAN", "starting_structure": "a calculated one from the Alexandria database"}, "values": {"plasma_frequency_eV": 6.96, "rms_fermi_velocity_1e5_m_per_s": 11.9, "resistivity_times_mean_free_path_1e-16_ohm_m2": 12.5, "lowest_plasma_frequency_eV": 5.98, "highest_plasma_frequency_eV": 8.59, "resistivity_times_mean_free_path_along_best_axis_1e-16_ohm_m2": 8.2, "resistivity_times_mean_free_path_along_worst_axis_1e-16_ohm_m2": 17.0}, "ground_state": {"method": "r²SCAN", "program": "dft", "energy_above_hull_meV_per_atom": 7, "magnetic_order": "none"}, "notes_on_the_results": {"notes": ["The plasma frequency is 5.98 eV in the ab plane and 8.59 along c, with a root mean square of 6.96. On their own k-mesh, these sums have 0.18 states per eV and atom at the Fermi level.", "The resistivity times λ is 17.0 × 10⁻¹⁶ Ω m² in the ab plane and 8.20 along c, with a harmonic mean of 12.5.", "The remaining notes are on the crystal's structure and ground state.", "The crystal lies 7 meV per atom above another structure of this formula, one from our own calculations in space group I4/mmm."]}, "run_times": {"this_property": ["r²SCAN single point with band energies, 6 runs (4 atoms, 768 k-points): from 7 s (bands at 336 k-points) to 10 s (bands at 810 k-points) on 4 vCPUs (AMD EPYC), summing to 50 s.", "r²SCAN single point with band energies (4 atoms, 768 k-points, bands at 2,106 k-points): 11 s on 16 vCPUs (AMD EPYC).", "BoltzTraP2, band interpolation and Boltzmann transport, 4 runs (4 atoms, 4 bands): from 8 s (135 irreducible k-points) to 51 s (2,106 irreducible k-points) on 4 vCPUs (AMD EPYC), summing to 84 s.", "Together these used 12 vCPU-minutes."]}}